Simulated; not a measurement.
{"formula": "Rb2CeNp2S6", "space_group": "C2/m", "property": "Bader charges", "method": {"name": "r²SCAN+rVV10, with Bader's analysis of the density", "program": "our DFT code", "known_error": "In our tests on over 100 crystals, our DFT code's and VASP's mean charges of an element differed by 0.01 e in the median, and by about 0.3 e at most, in perchlorates, where our DFT code's match a calculation with all the electrons."}, "notes": ["A Bader charge is not an oxidation state: in a salt it's usually smaller, and in an alloy it also counts how the atoms share the space.", "Our own script averages the atoms' charges, and gives any maximum of the density on a bond between two like atoms of a non-metal or metalloid to those atoms.", "The values leave out spin–orbit coupling.", "The remaining notes are on the crystal's structure and ground state.", "r²SCAN leaves the 4f electron of trivalent Ce at the Fermi level, which can make an insulator a metal. A partly filled 4f shell has several states in r²SCAN, and a calculation can end in one that is up to 0.1 eV per atom above the lowest.", "A partly filled 5f shell has several states in r²SCAN, and a calculation can end in one that is up to 0.1 eV per atom above the lowest, with another gap and another ranking of the magnetic orders.", "The ground state's moments on neptunium are the spins alone, without the orbital moments that spin–orbit coupling brings. The real moments on neptunium, and their order, may be quite different, or they may vanish.", "r²SCAN puts the filled 5f levels of neptunium too high and the empty ones too low, so the real gap may be much wider than r²SCAN's.", "With spin–orbit coupling a gap in r²SCAN+rVV10 is usually too narrow, so it needn't be nearer the real one than the gap without.", "r²SCAN+rVV10 can choose the wrong magnetic order, or give one to a crystal that really has none."], "caution": "The crystal's structure or ground state is in some doubt; see the notes after the results.", "structure": {"cell": {"a": 7.101, "b": 12.3, "c": 8.069, "beta": 106.96}, "sites": [["Rb", "4g", 0, 0.1669, 0], ["Ce", "2c", 0, 0, 0.5], ["Np", "4h", 0, 0.3342, 0.5], ["S", "4i", 0.2682, 0, 0.3096], ["S", "8j", 0.2286, 0.1679, 0.6895]], "relaxed_in": "r²SCAN+rVV10", "starting_structure": "a calculated one from the Alexandria database"}, "values": {"mean_charges_e": {"Rb": 0.82, "Ce": 1.93, "Np": 1.94, "S": -1.24}, "mean_basin_volumes_Å3": {"Rb": 28.9, "Ce": 19.3, "Np": 20.7, "S": 33.7}}, "ground_state": {"method": "r²SCAN+rVV10", "program": "our DFT code", "energy_above_hull_meV_per_atom": 25, "magnetic_order": "ferromagnetic", "kind_of_order_is_decided_in_this_method": false}, "notes_on_the_results": {"notes": ["The basins leave out 5% of the cell, where the density is under 0.001 electrons per bohr³.", "The remaining notes are on the crystal's structure and ground state.", "The magnetic order is undecided, since the lowest states are too close to rank with confidence."]}, "run_times": {"this_property": ["Our DFT code, r²SCAN+rVV10 single point with Bader charges (11 atoms, 108 k-points, spin-polarised): 2.4 min on 16 vCPUs (Intel Xeon)."]}}